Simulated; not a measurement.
{"formula": "CdAl2Se4", "space_group": "Fd-3m", "property": "relaxed structure and formation energy", "method": {"name": "r²SCAN", "program": "dft", "known_error": "On compounds other than oxides and halides in our tests, it missed measured formation enthalpies by 0.06 eV per atom and volumes by 1.6% on average. Its competing phases and elements may have used any of our builds. Put on one zero, their energies agreed within 0.13 meV per atom in nine of ten, but about one magnetic run in fifty ended in another state."}, "notes": ["A learned potential took the relaxation's first steps, and DFT finished it. No distortion of lower symmetry was looked for, except any that an order of spins or orbitals brings, so the crystal may be unstable against one.", "The hull is built from a list of measured and predicted phases of these elements, in the same method. Most of those were relaxed by a learned potential and then loosely by DFT, which in a few left the potential's cell as it was.", "The formation energy is relative to hcp Cd, fcc Al and trigonal Se.", "A real form can lie above another if it is made at high pressure or temperature. DFT can also misrank two forms, as r²SCAN puts rutile above anatase, and hcp Co above bcc.", "The gap in r²SCAN is typically 20 to 30% too narrow, by our tests."], "values": {"formation_energy_eV_per_atom": -0.917, "energy_above_hull_meV_per_atom": 58, "cohesive_energy_eV_per_atom": 3.54, "band_gap_eV": 2.05, "gap_is_direct": false, "least_direct_gap_eV": 2.08, "density_g_per_cm3": 4.99, "volume_Å3_per_atom": 22.91, "magnetic_order": "none", "dimensions_of_bonding": 3, "is_polar": false, "nearest_neighbours_Å": {"Al–Se": 2.58, "Cd–Se": 2.61}, "neighbours": {"Cd": "4 Se at 2.61 Å [CdSe₄ tetrahedron]", "Al": "6 Se at 2.58 Å [AlSe₆ octahedron, angles 83 to 97°]", "Se": "3 Al at 2.58 Å and 1 Cd at 2.61 Å"}, "shortest_distances_of_other_pairs_Å": {"Al–Al": 3.84}, "lowest_mixture_of_other_formulas": [{"formula": "Cd2Al2Se5", "space_group": "P2_1", "share_of_atoms": 0.643, "formation_energy_eV_per_atom": -0.921, "structure_is_by_analogy": true}, {"formula": "Al2Se3", "space_group": "Cc", "share_of_atoms": 0.357, "formation_energy_eV_per_atom": -1.006, "structure_is_from": "the Materials Project"}], "energy_above_that_mixture_meV_per_atom": 34}, "measured": ["Measured on CdAl2Se4 (I-4): band gap 3.08 eV (13 K, optical energy gap).", "Measured on CdAl2Se4 (I-4): band gap 3.07 eV (single crystal, 85 K, transmittance and reflectance).", "Measured: density 5.13 g/cm³ (spinel, high-pressure phase, made at 4.5 GPa and 400 C, X-ray density).", "Measured: density 5.13 g/cm³ (spinel, metastable high-pressure phase, X-ray density).", "Measured: density 5.13 g/cm³ (spinel, calculated from X-ray cell; phase made at 4.5 GPa and 400 C).", "Measured on Al2CdSe4 (I-4): volume 25.20 Å³/atom (diffraction)."], "structure": {"origin_choice": 2, "cell": {"a": 10.865}, "sites": [["Cd", "8a", 0.125, 0.125, 0.125], ["Al", "16d", 0.5, 0.5, 0.5], ["Se", "32e", 0.2636, 0.2636, 0.2636]], "relaxed_in": "r²SCAN", "before_relaxation": {"source": "a calculated one from the Materials Project", "space_group": "Fd-3m", "origin_choice": 2, "cell": {"a": 10.844}, "sites": [["Cd", "8a", 0.125, 0.125, 0.125], ["Al", "16d", 0.5, 0.5, 0.5], ["Se", "32e", 0.2637, 0.2637, 0.2637]]}}, "notes_on_the_results": {"notes": ["Through its 4 Se, Cd shares corners with 12 Al. Through its 6 Se, Al shares edges with 6 Al, and corners with 6 Cd.", "The crystal lies 58 meV per atom above another structure of this formula, a measured one (COD 1537367) in space group I-4. That structure has a formation energy of −0.975 eV per atom and 26.0 Å³ per atom, and is listed with 7 atoms in its primitive cell. On its own mesh of k-points, that structure's gap is 2.7 eV in r²SCAN.", "The relaxed crystal is itself among the listed phases, one from the Materials Project, and the Materials Project or the COD lists a sample in its space group.", "No moments survive from a start with parallel spins.", "The band gap is indirect, from a point near k = (0.4, 0.4, 0) to Γ. The least direct gap lies at Γ. Here k is in the reciprocal axes of the conventional cell."]}, "run_times": {"relaxation_and_ground_state": ["r²SCAN single point, 2 runs (14 atoms): 9 s (5×5×5 k-mesh) and 11 s (3×3×3 k-mesh, spin-polarised) on 4 vCPUs (AMD EPYC).", "r²SCAN relaxation (14 atoms, 3×3×3 k-mesh, 4 steps): 9 s on 4 vCPUs (AMD EPYC).", "r²SCAN single point with band energies, 2 runs (14 atoms, 3×3×3 k-mesh): 8 s (bands at 9 k-points) and 11 s (bands at 21 k-points) on 4 vCPUs (AMD EPYC).", "Together these used 3.2 vCPU-minutes."]}}